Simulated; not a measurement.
{"formula": "ZnZr(SO4)3", "space_group": "R3c", "property": "surface energy and band edges", "of": {"face": "(0 0 0 1)", "terminations": ["Zr, with 3 O at 0.14 Å beneath it as cut", "Zn, with 3 O at 0.26 Å beneath it as cut"]}, "method": {"name": "r²SCAN on a slab", "program": "dft"}, "notes": ["The cut breaks 4.5 Zn–O (2.05 Å) and 4.5 Zr–O (2.09 Å) bonds per nm², for the two new faces together.", "The slab's two sides differ, so its energy and stress are their means, and any pair of numbers is in the order of the terminations.", "The slab is bare and stoichiometric. A learned potential (PET-OMat) chose its cut.", "The remaining notes are on the crystal's structure and ground state.", "The gap in r²SCAN is typically 20 to 30% too narrow, by our tests."], "caution": "Some of these results are doubtful; see the notes after them.", "values": {"mean_surface_energy_J_per_m2": null, "ionisation_energy_eV": null, "electron_affinity_eV": null}, "structure": {"cell": {"a": 8.74, "c": 22.583}, "sites": [["Zn", "6a", 0, 0, 0.0005], ["Zr", "6a", 0, 0, 0.2105], ["S", "18b", 0.0121, 0.2945, 0.1021], ["O", "18b", 0.0285, 0.2083, 0.7615], ["O", "18b", 0.0384, 0.2132, 0.0501], ["O", "18b", 0.1534, 0.4644, 0.8222], ["O", "18b", 0.1598, 0.4693, 0.112]], "relaxed_in": "r²SCAN", "starting_structure": "a calculated one from the Materials Project", "slab": {"atoms": 102, "thickness_A": 22.6, "surface_cell": {"a": 8.74, "b": 8.74, "gamma": 120.0}}}, "ground_state": {"method": "r²SCAN", "program": "dft", "energy_above_hull_meV_per_atom": 0, "magnetic_order": "none"}, "notes_on_the_results": {"notes": ["As cut, the slab has an electric field inside, from a polar cut or from charge that passes between its sides, and it wasn't relaxed. Another termination of this face needn't have one. Such a field tilts a slab's levels, and makes its energy depend on its thickness. So its figures are unreliable, and none is given as a value."], "on_the_method": {"known_error": "None applies, since it gives no value."}}, "run_times": {"this_property": ["The learned potential PET-OMat, first guess at the structure, which DFT may not use (34 atoms): 9 s on 4 vCPUs (Intel Xeon).", "The learned potential PET-OMat, screening and relaxations of candidate slabs, 7 runs: from 11 s (at most 128 atoms) to 13 min (at most 128 atoms, 8 faces) on 16 vCPUs, summing to 45 min.", "r²SCAN single point, 15 runs: from 23 s (102 atoms, 2 k-points, cell with vacuum) to 35 min (204 atoms, 20 k-points, cell with vacuum) on 16 vCPUs (Intel Xeon), summing to 81 min.", "r²SCAN single point, 5 runs (34 atoms, 36 k-points): 47 to 89 s each on 4 vCPUs (Intel Xeon), summing to 5.5 min.", "r²SCAN relaxation in a fixed cell, 2 runs (4 k-points, cell with vacuum): 4.0 min (102 atoms, 12 steps) and 14 min (170 atoms, 17 steps) on 16 vCPUs (Intel Xeon).", "r²SCAN single point with band energies (170 atoms, 6 k-points, bands at 14 k-points, cell with vacuum): 4.8 min on 16 vCPUs (Intel Xeon).", "r²SCAN single point with band energies (34 atoms, 16 k-points, bands at 1 k-point): 19 s on 4 vCPUs (Intel Xeon).", "HSE06 single point, 2 runs: 37 s (34 atoms, 16 k-points) and 3.4 min (102 atoms, 2 k-points, cell with vacuum) on 16 vCPUs (Intel Xeon).", "Together these used 41 vCPU-hours.", "These runs were for 5 cuts of its faces together."]}}